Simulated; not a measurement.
{"formula": "Y2Cu7Ga3", "space_group": "P2/m", "property": "relaxed structure and formation energy", "method": {"name": "r²SCAN", "program": "dft", "known_error": "On alloys and other crystals with few anions or none in our tests, it missed measured formation enthalpies by 0.05 eV per atom and volumes by 1.5% on average. Its competing phases and elements may have used any of our builds. Put on one zero, their energies agreed within 0.13 meV per atom in nine of ten, but about one magnetic run in fifty ended in another state."}, "notes": ["A learned potential took the relaxation's first steps, and DFT finished it. No distortion of lower symmetry was looked for, except any that an order of spins or orbitals brings, so the crystal may be unstable against one.", "The hull is built from a list of measured and predicted phases of these elements, in the same method. Most of those were relaxed by a learned potential and then loosely by DFT, which in a few left the potential's cell as it was.", "In our tests the cohesive energies of 22 transition metals missed by 0.4 eV per atom on average, and a compound carries its elements' errors in proportion.", "The states at the Fermi level are averaged over about 0.1 eV.", "A label such as Cu1 counts that element's sites, in the structure's order.", "The formation energy is relative to hcp Y (ferromagnetic in r²SCAN, unlike the real metal; the moments lower that metal by about 40 meV per Y atom), fcc Cu and α-Ga.", "Our list of phases has no other structure of this formula, so none was compared."], "structure": {"cell": {"a": 5.057, "b": 4.104, "c": 8.803, "beta": 90.76}, "sites": [["Y", "2m", 0.2501, 0, 0.2486], ["Cu", "1b", 0, 0.5, 0], ["Cu", "1e", 0.5, 0.5, 0], ["Cu", "1f", 0, 0.5, 0.5], ["Cu", "2m", 0.2453, 0, 0.5822], ["Cu", "2m", 0.2532, 0, 0.92], ["Ga", "1h", 0.5, 0.5, 0.5], ["Ga", "2n", 0.235, 0.5, 0.756]], "relaxed_in": "r²SCAN", "before_relaxation": {"source": "a guess, made by putting other elements into another crystal's structure, and relaxing or resizing it with learned potentials", "space_group": "P2/m", "cell": {"a": 5.056, "b": 4.083, "c": 8.849, "beta": 90.91}, "sites": [["Y", "2m", 0.2535, 0, 0.2496], ["Cu", "1b", 0, 0.5, 0], ["Cu", "1e", 0.5, 0.5, 0], ["Cu", "1f", 0, 0.5, 0.5], ["Cu", "2m", 0.2406, 0, 0.5822], ["Cu", "2m", 0.2488, 0, 0.9213], ["Ga", "1h", 0.5, 0.5, 0.5], ["Ga", "2n", 0.2363, 0.5, 0.7553]]}}, "values": {"formation_energy_eV_per_atom": -0.371, "energy_above_hull_meV_per_atom": 0, "cohesive_energy_eV_per_atom": 4.04, "band_gap_eV": 0.0, "states_at_fermi_level_per_eV_per_atom": 0.38, "unenhanced_sommerfeld_coefficient_mJ_per_K2_per_mol_of_atoms": 0.9, "density_g_per_cm3": 7.56, "volume_Å3_per_atom": 15.23, "magnetic_order": "none", "dimensions_of_bonding": 3, "is_polar": false, "nearest_neighbours_Å": {"Cu–Ga": 2.47, "Cu–Cu": 2.5, "Y–Cu": 2.89}, "neighbours": {"Y": "12 Cu at 2.89 to 3.28 Å and 6 Ga (2 at 3.20, 2 at 3.26 and 2 at 3.32 Å)", "Cu1 and Cu2": "2 Ga at 2.47 to 2.52 Å, 6 Cu at 2.50 to 2.53 Å and 4 Y at 3.24 to 3.27 Å [icosahedron]", "Cu3": "4 Cu at 2.50 Å, 4 Ga at 2.53 Å and 4 Y at 3.28 Å [icosahedron]", "Cu4": "5 Cu (2 at 2.50, 1 at 2.86 and 2 at 2.97 Å), 4 Ga (2 at 2.53 and 2 at 2.56 Å) and 3 Y (1 at 2.93 and 2 at 2.94 Å)", "Cu5": "7 Cu (4 at 2.50 to 2.52 and 3 at 2.85 to 2.97 Å), 2 Ga at 2.51 Å and 3 Y (1 at 2.89 and 2 at 2.93 Å)", "Ga1": "6 Cu at 2.53 Å, 2 Ga at 2.64 Å and 4 Y at 3.26 Å [icosahedron]", "Ga2": "7 Cu at 2.47 to 2.56 Å, 1 Ga at 2.64 Å and 4 Y (2 at 3.20 and 2 at 3.32 Å) [icosahedron]"}, "lowest_mixture_of_other_formulas": [{"formula": "YCu3Ga2", "space_group": "Cmmm", "share_of_atoms": 0.5, "formation_energy_eV_per_atom": -0.417, "structure_is_by_analogy": true}, {"formula": "YCu4Ga", "space_group": "Cmmm", "share_of_atoms": 0.5, "formation_energy_eV_per_atom": -0.321, "structure_is_by_analogy": true}], "energy_above_that_mixture_meV_per_atom": -2}, "notes_on_the_results": {"notes": ["The relaxed crystal is itself among the listed phases, one built by analogy with a form of La₂Cu₇Al₃.", "No lower state came from starting with parallel spins."]}, "run_times": {"relaxation_and_ground_state": ["The learned potential PET-MAD, first guess at the structure, which DFT may not use (12 atoms): 17 s on 4 vCPUs (AMD EPYC).", "r²SCAN single point, 2 runs (12 atoms): 16 s (180 k-points, light settings) and 17 s (48 k-points, spin-polarised) on 4 vCPUs (AMD EPYC).", "r²SCAN single point, 3 runs (12 atoms): from 8 s (180 k-points, spin-polarised, light settings) to 15 s (448 k-points) on 16 vCPUs (AMD EPYC), summing to 34 s.", "r²SCAN relaxation, 2 runs (12 atoms): 14 s (210 k-points, 5 steps) and 20 s (448 k-points, 4 steps) on 16 vCPUs (AMD EPYC).", "r²SCAN single point with band energies (12 atoms, 252 k-points, bands at 343 k-points): 18 s on 16 vCPUs (AMD EPYC).", "Together these used 26 vCPU-minutes."]}}